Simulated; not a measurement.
{"formula": "NiRh2Ir2", "space_group": "Immm", "property": "electric field gradients and quadrupole couplings", "method": {"name": "r²SCAN", "program": "our DFT code", "known_error": "These runs use our DFT code's usual PAW data, as the ground state did."}, "notes": ["The gradients are for atoms at rest. Vzz is the tensor's principal value of largest size. A coupling is the size of eQVzz/h, for the isotope's tabulated quadrupole moment Q (Stone, IAEA, INDC(NDS)-0833, 2021).", "Spin–orbit coupling is left out, which can move the gradients at and beside Ir. In our tests it moved some heavy elements' by next to nothing, and Bi's in Bi₂Se₃ by over half.", "The gradients are those of the magnetic state, whose order, uneven filling of the orbitals or slight distortion can give a site a gradient or an asymmetry that the structure's symmetry forbids. Where it makes a site's atoms differ, the largest is given. An NQR line leaves out the hyperfine field of that order, which would split it."], "caution": "Some of these results are doubtful; see the notes after them.", "values": {"sites": {"Ni": {"Vzz_1e21_V_per_m2": -2.07, "asymmetry": 0.82, "isotope": "61Ni", "quadrupole_coupling_size_MHz": 8.1, "highest_NQR_line_MHz": 4.48}, "Rh": {"Vzz_1e21_V_per_m2": 2.64, "asymmetry": 0.27}, "Ir": {"Vzz_1e21_V_per_m2": -6.73, "asymmetry": 0.51, "Vzz_axis": "along a (towards a neighbouring Ir)", "isotope": "191Ir", "quadrupole_coupling_size_MHz": 133, "highest_NQR_line_MHz": 69.2}}}, "structure": {"cell": {"a": 2.683, "b": 3.737, "c": 13.295}, "sites": [["Ni", "2a", 0, 0, 0], ["Rh", "4i", 0, 0, 0.1972], ["Ir", "4i", 0, 0, 0.4038]], "relaxed_in": "r²SCAN", "starting_structure": "a calculated one from the Alexandria database"}, "ground_state": {"method": "r²SCAN", "program": "our DFT code", "energy_above_hull_meV_per_atom": 32, "magnetic_order": "ferromagnetic", "kind_of_order_is_decided_in_this_method": false}, "notes_on_the_results": {"notes": ["By Löwdin's projections in our DFT code, Ir's d orbitals hold 7.87 electrons, and dxy + dx²−y² − (dxz + dyz)/2 − dz² is −0.04, with z along the axis of Vzz. These counts move charge from anions to cations, so they compare only between sites with like neighbours, and to about 0.03 electron. A positive imbalance makes Vzz more positive, but uneven p orbitals, which aren't counted, often outweigh it.", "The gradient at Ir is less sure than the known error says.", "The gradient at Ni is less sure than the known error says. In our repeats of gradients over 0.3 × 10²¹ V/m² that passed our other checks, our DFT code's and VASP's sizes differed by over a quarter at 17 of 48 sites of Ni, against 4% of the sites of most other elements.", "At Ni and Rh, a coarser mesh of k-points may change the gradient by up to a quarter, or by 0.04 × 10²¹ V/m² where it is small.", "Where the asymmetry is near 1, Vzz's sign and axis say little.", "The remaining notes are on the crystal's structure and ground state.", "The magnetic order is undecided, since the lowest states are too close to rank with confidence. DFT often gives a metal weak moments that the real one lacks, so this one's may not be real."]}, "run_times": {"this_property": ["Our DFT code, r²SCAN single point with electric field gradients (5 atoms, 6,144 k-points, spin-polarised): 2.0 min on 16 vCPUs (Intel Xeon).", "Our DFT code, r²SCAN single point with electric field gradients on a coarser k-mesh as a check (5 atoms, 3,125 k-points, spin-polarised): 4.5 min on 4 vCPUs (Intel Xeon).", "Our DFT code, r²SCAN single point (5 atoms, 1,600 k-points, spin-polarised): 2.2 min on 4 vCPUs (AMD EPYC).", "Together these used 59 vCPU-minutes."]}}